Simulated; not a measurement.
{"formula": "In(SeO3)F", "space_group": "P2_1/m", "property": "dielectric response", "method": {"name": "r²SCAN perturbation theory, at 0 K", "program": "dft", "known_error": "In our tests against measurements, in r²SCAN, electronic permittivities of main-group and closed-shell compounds were typically 4% too high (65 crystals), and static ones under 20 were 4% off (85, mostly measured at room temperature)."}, "notes": ["The indices and the reflectance, at normal incidence, hold well below the gap and above the vibrations, and the polarisability is by Clausius and Mossotti's relation. A single permittivity is a mean over directions, and the single index and the reflectance follow from the mean electronic permittivity. The principal indices are listed lowest first, and the birefringence is their spread.", "Tensors have x along a and y in the plane of a and b, and a Born tensor is that of the atom at its site's listed position, with a row for each direction of the field. An element's sites are numbered in the structure's order.", "The listed frequencies are harmonic, at Γ and transverse, with each degenerate set given once. Stability away from Γ wasn't calculated.", "The remaining notes are on the crystal's structure and ground state.", "The gap in r²SCAN is typically 20 to 30% too narrow, by our tests."], "values": {"static_permittivity": 7.85, "electronic_permittivity": 3.09, "ionic_permittivity": 4.76, "refractive_index": 1.76, "principal_refractive_indices": [1.615, 1.79, 1.857], "birefringence": 0.242, "reflectance_below_the_gap": 0.075, "electronic_polarisability_Å3_per_formula_unit": 8.84, "static_permittivity_tensor": [[4.72, 0, -0.87], [0, 8.73, 0], [-0.87, 0, 10.1]], "electronic_permittivity_tensor": [[2.62, 0, -0.11], [0, 3.2, 0], [-0.11, 0, 3.43]], "born_charges_e": [{"site": "In", "mean": 3.7, "tensor": [[3.13, 0, -0.22], [0, 3.82, 0], [0.07, 0, 4.15]]}, {"site": "Se", "mean": 2.56, "tensor": [[1.8, 0, -0.32], [0, 2.64, 0], [-0.81, 0, 3.24]]}, {"site": "O1", "mean": -1.56, "tensor": [[-1.4, 0, 0.4], [0, -0.9, 0], [1.35, 0, -2.38]]}, {"site": "O2", "mean": -1.7, "tensor": [[-0.72, 0.02, 0.06], [-0.38, -2.38, -0.98], [-0.3, -0.41, -2.0]]}, {"site": "F", "mean": -1.3, "tensor": [[-2.09, 0, 0.01], [0, -0.81, 0], [-0.01, 0, -1.0]]}], "infrared_active_frequencies_cm-1": [78, 124, 137, 143, 176, 193, 255, 280, 328, 445, 477, 511, 636, 791, 836], "permittivity_that_each_adds": [0.08, 0.18, 0.9, 0.39, 0.92, 0.25, 0.78, 0.01, 0.02, 0.24, 0.09, 0.27, 0.42, 0.17, 0.03], "other_optical_frequencies_cm-1": [38, 55, 98, 111, 111, 143, 155, 185, 186, 252, 290, 389, 438, 470, 551, 755, 765, 866], "highest_polar_longitudinal_frequency_cm-1": 879}, "structure": {"cell": {"a": 4.235, "b": 6.757, "c": 6.336, "beta": 95.54}, "sites": [["In", "2e", 0.0451, 0.25, 0.1266], ["Se", "2e", 0.8296, 0.25, 0.637], ["O", "2e", 0.1155, 0.25, 0.4714], ["O", "4f", 0.0421, 0.5722, 0.1787], ["F", "2e", 0.5433, 0.25, 0.1364]], "relaxed_in": "r²SCAN", "starting_structure": "a calculated one, made by putting other elements into a structure from the Materials Project or the Crystallography Open Database and relaxing it with the learned potential PET-OMat"}, "ground_state": {"method": "r²SCAN", "program": "dft", "energy_above_hull_meV_per_atom": 10, "magnetic_order": "none"}, "notes_on_the_results": {"notes": ["Of the 4.76 that the ions add to the mean permittivity, 0.92 comes from the vibration at 176 cm⁻¹ (kinetic energy 42% O, 41% In and 15% Se), 0.90 from that at 137 cm⁻¹ (75% F and 10% Se) and 0.78 from that at 255 cm⁻¹ (45% O, 39% In and 16% Se). The lowest vibration that adds 0.1 or more is at 124 cm⁻¹ (41% Se, 34% In and 18% O), and adds 0.18. The polar vibrations' mean frequency, weighted by what each adds and taken over inverse squares, is 188 cm⁻¹. That leaves out those under 124 cm⁻¹, which together add only 0.08.", "The lowest optical vibration's kinetic energy is 75% O and 22% Se, and the highest one's 93% O.", "The structure's symmetry forbids piezoelectricity.", "The remaining notes are on the crystal's structure and ground state.", "The crystal lies 10 meV per atom above another structure of this formula, one from OQMD in space group P-1."]}, "run_times": {"this_property": ["r²SCAN DFPT Γ-point phonons, permittivity and Born charges with their ground state (12 atoms, 48 k-points, further k-points of its own for the field's response): 13 s on 16 vCPUs (AMD EPYC)."]}}